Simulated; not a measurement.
{"formula": "TeO2", "space_group": "C2/c", "property": "point defect", "of": {"defect": "interstitial H"}, "method": {"name": "HSE06 supercell at one k-point, with the atoms held where r²SCAN+rVV10 left them after a search in PBEsol, and corrected for its size", "program": "VASP 6.6.1, with our DFT code for the band gap and the permittivities, and pydefect 0.10.1 for the correction"}, "notes": ["Charges from +1 to −1 were calculated, in a supercell of 48 atoms whose images lie 9.5 Å apart. There, at one mean-value k-point, away from Γ, VASP relaxed twelve defect structures with PBEsol, and then, with r²SCAN+rVV10, the best at each charge that the defect held. A relaxation stops, often at its first step in the second functional, once it is predicted to gain under 4 meV more in the first or 8 meV in the second, and that gain is counted. One that runs out of steps may have up to 50 meV left. The size correction (after Kumagai and Oba) uses a static permittivity of 5 to 21 by axis.", "Only the nearest neighbours are listed, so longer bonds may be left out.", "The remaining notes are on the crystal's structure and ground state.", "The gap in r²SCAN+rVV10 is typically 20 to 30% too narrow, by our tests."], "caution": "Some of these results are doubtful; see the notes after them.", "structure": {"cell": {"a": 7.236, "b": 4.925, "c": 5.256, "beta": 101}, "sites": [["Te", "4e", 0, 0.1785, 0.25], ["O", "8f", 0.1559, 0.0791, 0.6155]], "relaxed_in": "r²SCAN+rVV10", "starting_structure": "a calculated one from the Alexandria database"}, "values": {"host_band_gap_eV": 3.77, "stable_charges": null, "transition_levels": [{"charges": "+1/-1", "above_valence_band_eV": null, "below_conduction_band_eV": null}]}, "ground_state": {"method": "r²SCAN+rVV10", "program": "our DFT code", "energy_above_hull_meV_per_atom": 11, "magnetic_order": "none"}, "notes_on_the_results": {"notes": ["VASP then ran HSE06 on four of the defect's structures and on the perfect cell, with the atoms held. Those are the states that were stable in r²SCAN or might become so, and the hybrid hasn't tested any other charge. The valence-band top is the perfect cell's highest level, moved by r²SCAN's step from its k-point to the true top, and the gap of 3.8 eV is HSE06's by our DFT code. These values leave out spin–orbit coupling, which narrows the ground state's gap by 0.05 eV.", "As the Fermi level rises through the gap, the defect's charge seems to go from +1 to −1. (+1/−1) isn't settled: at a charge of 0, the study in r²SCAN, with self-interaction taken out, traps its electron, and the hybrid binds it less than that study does, and by under 0.6 eV if at all, on a structure from that study. Whatever that state's energy, the charges +1 and −1 cross 3.00 eV above the valence-band top and 0.77 eV below the conduction-band bottom, so the donor level is at least that deep. The charge of −1 may not be stable at all, since the state at a charge of 0 may lie lower.", "Counting from the valence-band top, the study from r²SCAN+rVV10's energies, in the same gap, has (+1/0) at 2.63 eV; (0/−1) unsettled at 2.97 eV. That study's energy at a charge of 0 isn't plain r²SCAN's, whose self-interaction tends to spread a carrier. The trapped electron's energy is taken from its orbital, as calculated in the same structure without that carrier.", "At a charge of +1, it has 1 O at 1.00 Å. At a charge of −1, it has 1 O at 0.98 Å, and one Te atom has moved 0.8 Å away from it.", "With self-interaction taken out, the study in r²SCAN traps an electron 1.14 eV from the conduction-band bottom, at a charge of 0. Methods can differ by half an eV or more on such a carrier, even on one structure.", "In r²SCAN+rVV10 the lowest state at a charge of −1 came from the proton's own structure, and lies 0.04 eV below the best from the other starting structures. From +1 to that state the H stays bonded to O, and one Te–O bond lengthens from 1.99 to 2.87 Å.", "These further numbers aren't settled. A state at a charge of 0 isn't counted, since a carrier is bound less than in r²SCAN with its self-interaction taken out. If it is counted, then by HSE06's own states, at +1, 0 and −1, the metastable (+1/0) lies 0.49 eV below the conduction-band bottom.", "HSE06 often makes so wide a gap too narrow, by a few tenths of an eV or, in the widest, by over 2 eV, so levels may lie further from one edge or both than is given, and one just inside the true gap may be missed.", "The remaining notes are on the crystal's structure and ground state.", "The crystal lies 11 meV per atom above another structure of this formula, a measured one (COD 1530871) in space group P4_32_12, whose strongest bonds, judged by their lengths, form a three-dimensional network."], "on_the_method": {"known_error": "This sort of defect wasn't checked systematically, but donors' levels deeper than 0.1 eV were 0.3 eV from measured ones on average, and anion vacancies' 0.5 eV."}}, "run_times": {"this_property": ["Our DFT code, r²SCAN single point, 2 runs (6 atoms): 4 s (128 k-points) and 5 s (400 k-points) on 4 vCPUs (AMD EPYC).", "Our DFT code, r²SCAN single point with band energies, 3 runs (6 atoms, 128 k-points): from 5 s (bands at 58 k-points) to 10 s (bands at 180 k-points) on 4 vCPUs (AMD EPYC), summing to 20 s.", "Our DFT code, HSE06 single point with band energies (6 atoms, 75 k-points, bands at 4 k-points): 20 s on 16 vCPUs (AMD EPYC).", "Our DFT code, r²SCAN single point with band energies (6 atoms, 192 k-points, bands at 4 k-points): 8 s on 4 vCPUs (AMD EPYC).", "Our DFT code, r²SCAN DFPT Γ-point phonons, permittivity and Born charges with their ground state (6 atoms, 128 k-points, further k-points of its own for the field's response): 16 s on 16 vCPUs (AMD EPYC).", "pydefect, finite-size charge corrections, 23 runs: 2 to 4 s each on 4 vCPUs, summing to 58 s.", "Its runs, timed or not, include those on the perfect crystal, and the semilocal search for the defect's structures."]}}